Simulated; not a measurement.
{"formula": "KRaVS4", "space_group": "P2_1/m", "property": "relaxed structure and formation energy", "method": {"name": "r²SCAN+rVV10", "program": "dft", "known_error": "On compounds with a large volume per atom in our tests, it missed measured formation enthalpies by 0.06 eV per atom and volumes by 1.7% on average."}, "notes": ["DFT took every step of the relaxation. No distortion of lower symmetry was looked for, except any that an order of spins or orbitals brings, so the crystal may be unstable against one.", "The values with spin–orbit coupling rest on a further run, with no atom moved. All the others leave it out.", "The hull is built from a list of measured and predicted phases of these elements, in the same method. Most of those were relaxed by a learned potential and then loosely by DFT, which in a few left the potential's cell as it was.", "In our tests the cohesive energies of 22 transition metals missed by 0.4 eV per atom on average, and a compound carries its elements' errors in proportion.", "A label such as S1 counts that element's sites, in the structure's order.", "The formation energy is relative to bcc K, bcc Ra, bcc V and orthorhombic S₈.", "Our list of phases has no other structure of this formula, so none was compared.", "Nearly all the compounds of Ra from which the hull is built are copies of like elements' compounds, so a missing competing phase is likelier than usual.", "Radium has no stable isotope, so this crystal is radioactive.", "The gap in r²SCAN+rVV10 is typically 20 to 30% too narrow, by our tests."], "values": {"formation_energy_eV_per_atom": -1.579, "energy_above_hull_meV_per_atom": 2, "cohesive_energy_eV_per_atom": 4.41, "band_gap_eV": 1.79, "gap_is_direct": false, "least_direct_gap_eV": 1.86, "density_g_per_cm3": 3.72, "volume_Å3_per_atom": 28.35, "magnetic_order": "none", "formation_energy_with_spin_orbit_eV_per_atom": -1.578, "band_gap_with_spin_orbit_eV": 1.79, "least_direct_gap_with_spin_orbit_eV": 1.86, "dimensions_of_bonding": 3, "is_polar": false, "nearest_neighbours_Å": {"V–S": 2.13, "Ra–S": 3.21, "K–S": 3.26}, "neighbours": {"K": "8 S at 3.26 to 3.63 Å", "Ra": "9 S at 3.21 to 3.66 Å and 1 V at 3.67 Å", "V": "4 S (2 at 2.13, 1 at 2.14 and 1 at 2.19 Å) [VS₄ tetrahedron, angles 106 to 112°]", "S1": "1 V at 2.19 Å, 4 Ra (1 at 3.27, 2 at 3.46 and 1 at 3.66 Å) and 1 K at 3.63 Å", "S2": "1 V at 2.14 Å, 1 Ra at 3.21 Å and 3 K (1 at 3.26 and 2 at 3.44 Å)", "S3": "1 V at 2.13 Å, 2 Ra at 3.27 and 3.42 Å and 2 K at 3.32 Å"}, "shortest_distances_of_other_pairs_Å": {"K–V": 3.89}, "lowest_mixture_of_other_formulas": [{"formula": "K4RaV2S8", "space_group": "Ibam", "share_of_atoms": 0.536, "formation_energy_eV_per_atom": -1.484, "structure_is_by_analogy": true}, {"formula": "Ra3V2S8", "space_group": "R-3m", "share_of_atoms": 0.464, "formation_energy_eV_per_atom": -1.692, "structure_is_by_analogy": true}], "energy_above_that_mixture_meV_per_atom": 2}, "structure": {"cell": {"a": 6.851, "b": 6.738, "c": 9.036, "beta": 107.92}, "sites": [["K", "2e", 0.1879, 0.25, 0.4202], ["Ra", "2e", 0.2791, 0.25, 0.9634], ["V", "2e", 0.6838, 0.25, 0.7756], ["S", "2e", 0.8339, 0.25, 0.0272], ["S", "2e", 0.8998, 0.25, 0.6482], ["S", "4f", 0.5121, 0.0023, 0.2801]], "relaxed_in": "r²SCAN+rVV10", "before_relaxation": {"source": "a guess, made by putting other elements into another crystal's structure, with its cell estimated from like compounds, by learned potentials and a fit to DFT's volumes", "space_group": "P2_1/m", "cell": {"a": 7.086, "b": 6.804, "c": 9.184, "beta": 105.86}, "sites": [["K", "2e", 0.2228, 0.25, 0.4388], ["Ra", "2e", 0.268, 0.25, 0.9553], ["V", "2e", 0.6996, 0.25, 0.7939], ["S", "2e", 0.8512, 0.25, 0.035], ["S", "2e", 0.9048, 0.25, 0.6574], ["S", "4f", 0.4923, 0.0021, 0.2534]]}}, "notes_on_the_results": {"notes": ["Through its 9 S, Ra shares faces with 2 Ra and 1 V, edges with 2 Ra and 3 V, and corners with 4 Ra. Through its 4 S, V shares a face with 1 Ra, and edges with 3 Ra. That count leaves out K.", "No moments survive from a start with parallel spins.", "The band gap is indirect, from a point near k = (0.39, 0, 0.15) to Γ. The least direct gap lies at a point near k = (0.24, 0, −0.05). Here k is in the reciprocal axes of the conventional cell."]}, "run_times": {"relaxation_and_ground_state": ["r²SCAN+rVV10 single point, 2 runs (14 atoms): 46 s (18 k-points) and 1.9 min (24 k-points, spin-polarised) on 4 vCPUs (Intel Xeon).", "r²SCAN+rVV10 single point (14 atoms, 96 k-points): 8 s on 16 vCPUs (AMD EPYC).", "r²SCAN+rVV10 relaxation (14 atoms, 24 k-points, 11 steps): 2.2 min on 16 vCPUs (Intel Xeon).", "r²SCAN+rVV10 single point with band energies, 3 runs (14 atoms, 24 k-points): from 15 s (bands at 30 k-points) to 24 s (bands at 85 k-points) on 16 vCPUs (Intel Xeon), summing to 60 s.", "r²SCAN+rVV10 single point with band energies (14 atoms, 24 k-points, bands at 10 k-points): 55 s on 4 vCPUs (Intel Xeon).", "r²SCAN+rVV10+SOC single point with band energies (14 atoms, 18 k-points, bands at 15 k-points): 90 s on 16 vCPUs (Intel Xeon).", "Together these used 93 vCPU-minutes."]}}